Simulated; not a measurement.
{"kind": "the pinning of a ferroelectric domain wall by a point defect", "material": "HfO₂", "phase": "the polar orthorhombic phase (Pca2₁), with its long axis a, its polar and spacer layers of oxygen stacked along b, and its polar axis c. Its non-polar parent is taken as the cubic fluorite", "condition": "on its own relaxed lattice", "wall": "180° wall on (010), with the tetragonal pattern kept and the polar layers in register", "domains": "B is A under the operation (−a,b,−c) about a cation's site of the cubic fluorite. The tetragonal pattern is the oxygen columns' alternating shift along a.", "route": "As the wall moves, each oxygen stays within its own tetrahedron of cations.", "defect": "La in place of Hf paired with a vacancy of O, with a charge of +1", "site": "at (0, 0, 0) and (−0.25, −0.25, −0.25) of the non-polar parent's cell. The oxygen's site has 3 cation neighbours in A and 3 in B", "method": "Plane-wave PAW DFT at 0 K, with no applied field and no zero-point energy, in our DFT code, whose builds are named with the runs below. The main method is r²SCAN+rVV10, on whose forces the structures were relaxed. The periodic cell has 216 sites and two walls, and is 45 Å long. Its vectors are held at the clean cell's, midway through a step. The defect repeats every 7.3 Å along the wall, one to 53 Å², and every energy is for that area. A uniform background balances its charge, with no correction. Its images make a charged sheet, whose field can attract a wall that is more polarisable than a domain. One wall was put at 4 places, 5.0 Å apart. At each, the defect began on its own site, wherever the switching had carried that, and its diffusion wasn't searched. Deep in a domain the defect lies 13.2 Å or more from either wall. Each time DFT relaxed it, the learned potential PET-MAD then relaxed 11 shaken copies, and DFT tried the lowest other forms that it found, and those from the wall's other places, if any. PET-MAD also relaxed up to 22 starts each time with one nearby oxygen moved by about 1 Å. DFT tried up to three low forms from those, and any like forms from the other places, short of a hop, which lowered none of the structures. Switching carries one part of the defect along, and a wall that leaves it behind wasn't calculated. A wall's stated distance leaves out any slide or lean of under a fifth of a step. At its lowest place, the host's moves and any empty site count from a clean cell whose wall lies only about there, which can shift them by 0.1 Å or more. A climbing elastic band joins each place to the next. It began on the clean wall's path, and on another too where PET-MAD found a lower one from other orders of the moving rows. The values in r²SCAN, PBEsol, LDA and HSE06 are single points on the main method's structures, stretched to each one's own lattice, which tend to agree better than separate relaxations would. At this wall the LDA can favour the form halfway through a step, where it usually has no point. So its barriers, which count from a band's ends, can lie far under its highest climbs, as they did by 21 to 69% in three alloys that are rich in Zr. Our DFT code's energies are on a shifted 2×2×1 k-mesh, at a cutoff of 540 eV (510 in HSE06). Its search for lower electronic states was on for each of those points, which were closed shells, without spin.", "numerical_checks": "For 55 cases in AlN, GaN and ZnO, a cell of 1.5 or 2 times the area, with longer columns, changed 54 bindings by 0.012 eV on average (7% of their mean size, and 0.15 eV at most, though some under 0.04 eV rose by half or more), and one by 0.22 eV, or 46% (GaN's N vacancy with a charge of +3, which took another form in the wider cell). But the barrier through the defect, less the clean wall's, fell in 46 of the 47 that have one, on average by about 100% of its mean size, and in nine enough to change its sign. For three defects in PbTiO₃, at 2.25 times the area, those two changes were 27% and 87%. For six at HfO₂'s Pbca wall, at twice the area, they were 7% and 104%, and for a charged vacancy the second changed sign. At another of HfO₂'s (010) walls three bindings fell by 8 to 38%, most for a charged vacancy that had held the wall partway through a step. So barriers, and such bindings, hold only for the cell that is named. Other walls of fluorites, and the niobates, hadn't been compared so. In 16 cases VASP's bindings on the same structures differed by 4% on average. Three times as many shaken copies changed none of 15 defects in AlN, HfO₂ and PbTiO₃ by over 1 meV, but shakes can miss a lower form altogether. Only fluorites can have had such starts, and the method says if they did. ", "lab_check": "No measured wall energy, barrier or binding energy was found for HfO₂ or ZrO₂, so these values are unchecked. Of the first twelve 180° walls calculated in Hf₀.₅Zr₀.₅O₂, the main method's lowest is the one that is locally Pbca, which is the one that has been imaged (PMC8814215). That is a weak test, since earlier calculations agree. A preprint's line scans find more La at two of HfO₂'s walls than in the domains (arXiv:2603.15041), and our mark, set beforehand, was that La paired with a vacancy binds by over 0.05 eV at more than half of the walls. It does so at four of the six that were calculated, one of them by only 0.07 eV, and the other two give no binding, since the vacancy hops. That too is weak, as it tests only a sign, and our rule for telling a hop was settled after those runs.", "doubts": ["Some of these results are doubtful; see the notes after them."], "frame": "The wall lies in the xy plane, with the domain A above it and B below, and a step moves it upwards, so that B grows. From the non-polar parent, A's cations are shifted against its anions towards +x, and B's towards −x, and at a 90° wall both towards +z as well. A row is a line of atoms along x.", "energy_deep_in_B_less_that_deep_in_A_eV": {"r²SCAN+rVV10": -0.336, "r²SCAN": -0.297, "PBEsol": -0.273, "LDA": -0.32, "HSE06": -0.271}, "clean_wall's_barrier_eV": {"r²SCAN+rVV10": 0.264, "r²SCAN": 0.282, "PBEsol": 0.234, "LDA": 0.191, "HSE06": 0.254}, "as_the_wall_passes": {"states": ["defect deep in A", "wall 8.2 Å below the pair's middle", "top of band 1", "wall 1.0 Å above the pair's middle, after a hop", "defect deep in B"], "energies_eV": {"r²SCAN+rVV10": [0.0, -0.072, -0.007, -2.578, -0.336], "r²SCAN": [0.0, -0.075, -0.02, -2.391, -0.297], "PBEsol": [0.0, -0.072, -0.015, -2.355, -0.273], "LDA": [0.0, -0.069, -0.006, -2.629, -0.32], "HSE06": [0.0, -0.079, -0.049, -2.4, -0.271]}}, "in_r²SCAN+rVV10": {"clean_wall_energy_mJ_per_m2": 420, "single_domain": {"lattice_Å": {"a": 5.231, "b": 5.018, "c": 5.043}, "change_of_polarisation_as_the_wall_passes_by_Berry_phases_µC_per_cm2": 108.0}, "deep_in_A": {"La in place of Hf": {"distances_to_the_nearest_counter_ions_Å": [2.22, 2.31, 2.38, 2.39, 2.4, 2.43, 2.46, 3.39], "Bader_charge": 2.14}, "a vacancy of O": {"distances_of_the_nearest_counter_ions_from_the_empty_site_Å": [2.34, 2.38, 2.38, 3.19]}, "from_the_first_part_to_the_second_Å": [-1.84, -2.01, -1.66], "furthest_move_of_a_host_atom": "Hf, by 0.31 Å"}, "deep_in_B": {"La in place of Hf": {"distances_to_the_nearest_counter_ions_Å": [2.19, 2.26, 2.36, 2.38, 2.39, 2.43, 3.08, 3.09], "Bader_charge": 2.11}, "a vacancy of O": {"distances_of_the_nearest_counter_ions_from_the_empty_site_Å": [2.14, 2.34, 2.38, 3.27]}, "from_the_first_part_to_the_second_Å": [-0.68, -1.82, -0.91], "furthest_move_of_a_host_atom": "O, by 0.32 Å"}, "at_the_lowest_of_the_wall's_places": {"note": "The defect has left its named site here."}}, "from_the_last_filled_level_to_the_first_empty_one_on_the_k-mesh_deep_in_A_deep_in_B_and_at_the_lowest_place_eV": {"about": "The charged sheet bends the bands across this cell, which can narrow these by 1 eV or more, and in a squat cell its images can widen them. So they're neither the crystal's gap nor a lone defect's level.", "r²SCAN+rVV10": [2.99, 2.94, 3.91], "HSE06": [4.03, 3.96, 4.98], "with_the_walls_and_no_defect": {"r²SCAN+rVV10": 4.94, "HSE06": 6.09}}, "structure_in_r²SCAN+rVV10": {"about": "The atoms within 3.9 Å of the first-named part of the defect at the lowest of the wall's places, in Å from it. It has hopped there, and a vacancy's centre is still its old site.", "atoms": ["La 0.000 0.000 0.000", "O -1.349 -1.328 1.356", "O 1.224 -1.600 1.325", "O 1.336 1.289 1.552", "O -1.322 1.393 1.482", "O 1.333 1.627 -1.262", "O -1.325 1.544 -1.376", "O 1.651 -1.350 -1.272", "O -1.984 -1.172 -1.094", "Hf -2.328 0.109 -2.589", "Hf 2.458 -0.224 2.568", "Hf -2.593 2.444 0.191", "Hf 2.567 2.512 0.202", "Hf 0.082 2.532 -2.593", "Hf -2.563 -0.181 2.570", "Hf -0.085 -2.539 2.621", "Hf -2.476 -2.719 0.202", "O 0.675 -0.746 3.546", "Hf -0.025 2.714 2.520", "Hf 2.451 -2.787 0.191", "Hf 2.777 0.006 -2.479", "O -0.981 -1.211 -3.493", "Hf 0.272 -2.813 -2.629"]}, "notes_on_the_results": {"doubts": ["In 1 of the 5 states, which are marked below, an atom has entered the vacancy's cage of counter-ions or gone over halfway to its site, or lies over 1.8 Å off the clean wall's path. Their energies include that hop, so no binding, barrier or difference between the domains is given that would rest on them.", "Deep in B the search also found a form that is 0.74 eV lower in r²SCAN+rVV10. It isn't counted, since an atom had hopped or too much of the host had moved, so the form that is counted is only metastable.", "At 2 of its places the flat wall was no minimum, and all or part of it moved with no barrier."]}, "run_times": ["r²SCAN+rVV10 relaxation of the unit cell in our DFT code, with starts or steps proposed by the learned potential PET-MAD, and its Berry phases (12 atoms): 73 s on 8 vCPUs (AMD EPYC).", "r²SCAN+rVV10 relaxations and elastic bands of a clean wall in our DFT code, with starts or steps proposed by the learned potential PET-MAD (108 atoms): 2,751 s on 8 vCPUs (AMD EPYC).", "r²SCAN+rVV10 single points in our DFT code, with a search for lower electronic states (108 atoms): 905 s on 8 vCPUs (AMD EPYC).", "r²SCAN+rVV10 relaxations and elastic bands of the clean wall in the defect's cell, in our DFT code, with starts or steps proposed by the learned potential PET-MAD (216 atoms): 2,625 s on 32 vCPUs (AMD EPYC).", "r²SCAN+rVV10 relaxations of the defect with the wall at one place, in our DFT code, with starts or steps proposed by the learned potential PET-MAD, 6 runs (215 atoms): 489 to 787 s each on 16 vCPUs (AMD EPYC).", "r²SCAN+rVV10 relaxations in our DFT code, where the defect's forms at the wall's places differed, from each other's (215 atoms): 3,647 s on 16 vCPUs (Intel Xeon).", "a search by the learned potential PET-MAD for forms of the defect with one anion moved far, and r²SCAN+rVV10 relaxations in our DFT code of any low ones, 6 runs (215 atoms): 227 to 999 s each on 16 vCPUs (AMD EPYC, Intel Xeon).", "r²SCAN+rVV10 elastic bands of one step of the wall, in our DFT code, with starts or steps proposed by the learned potential PET-MAD (215 atoms): 3,718 s on 16 vCPUs (AMD EPYC).", "r²SCAN+rVV10 single points in our DFT code, with a search for lower electronic states, 2 runs (215 to 216 atoms): 1,195 to 1,693 s each on 16 vCPUs (AMD EPYC, Intel Xeon).", "r²SCAN relaxation of the unit cell in our DFT code, with starts or steps proposed by the learned potential PET-MAD, and its Berry phases (12 atoms): 61 s on 8 vCPUs (AMD EPYC).", "r²SCAN single points in our DFT code, with a search for lower electronic states, 2 runs (215 to 216 atoms): 1,281 to 1,618 s each on 16 vCPUs (AMD EPYC, Intel Xeon).", "PBEsol relaxation of the unit cell in our DFT code, with starts or steps proposed by the learned potential PET-MAD, and its Berry phases (12 atoms): 63 s on 8 vCPUs (AMD EPYC).", "PBEsol single points in our DFT code, with a search for lower electronic states, 2 runs (215 to 216 atoms): 302 to 457 s each on 16 vCPUs (AMD EPYC).", "LDA relaxation of the unit cell in our DFT code, with starts or steps proposed by the learned potential PET-MAD, and its Berry phases (12 atoms): 55 s on 8 vCPUs (AMD EPYC).", "LDA single points in our DFT code, with a search for lower electronic states, 2 runs (215 to 216 atoms): 310 to 703 s each on 16 vCPUs (AMD EPYC, Intel Xeon).", "HSE06 relaxation of the unit cell in our DFT code, with starts or steps proposed by the learned potential PET-MAD (12 atoms): 63 s on 8 vCPUs (AMD EPYC).", "HSE06 single points in our DFT code, with a search for lower electronic states (216 atoms): 168 s on one H200.", "HSE06 single points in our DFT code, with a search for lower electronic states (215 atoms): 10,350 s on 32 vCPUs (Intel Xeon)."]}